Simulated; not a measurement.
{"formula": "Ba3Cr2O8", "space_group": "C2", "property": "magnetic ordering temperature, exchange couplings and magnons", "method": {"name": "r²SCAN+U (U = 1 eV on Cr) fit to collinear orders' energies, with a classical Monte Carlo", "program": "The DFT code and UppASD 6.0.2", "known_error": "On oxides and fluorides with a U it was mostly too low, and came within a quarter of the measured ordering temperature for 7 of 9 in our first test but only 1 of 11 in a second, where it gave 0.1 to 2 times the measured one, and it was far too high for a ferromagnetic iodide."}, "notes": ["The couplings are from the energies of collinear orders, with the relaxed crystal held. 21 runs were made, in cells of up to 26 atoms. The k-meshes have 48 to 96 points.", "The Curie–Weiss temperature is much rougher than an ordering temperature, and can have the wrong sign where couplings compete.", "A coupling's neighbours are the number of such pairs that an atom of its first site has, on average.", "With the same couplings, quantum spins S would have mean-field and Curie–Weiss temperatures (S + 1)/S times as large as these classical ones.", "With a U the couplings and magnons may still be too strong. Classical spins order too low, which can hide that in the temperature.", "The remaining notes are on the crystal's structure and ground state.", "r²SCAN+U can choose the wrong magnetic order, or give one to a crystal that really has none.", "With a U, an order of the d orbitals can distort a crystal far more than it really does."], "values": {"curie_temperature_K": 15, "mean_field_temperature_K": 22, "curie_weiss_temperature_K": 22, "model_keeps_the_order": true, "magnon_bandwidth_meV": 20, "spin_wave_stiffness_meV_Å2": 42, "exchange_stiffness_pJ_per_m": 0.16, "mean_spins_with_what_they_induce_μB": {"Cr": 1.0}, "chief_couplings": [{"pair": "Cr–Cr", "distance_Å": 3.98, "neighbours": 1, "J_meV": 2.54}, {"pair": "Cr–Cr", "distance_Å": 4.57, "neighbours": 2, "J_meV": 0.34}, {"pair": "Cr–Cr", "distance_Å": 4.57, "neighbours": 1, "J_meV": 0.01}, {"pair": "Cr–Cr", "distance_Å": 5.75, "neighbours": 2, "J_meV": 0.6}, {"pair": "Cr–Cr", "distance_Å": 5.75, "neighbours": 2, "J_meV": 0.26}, {"pair": "Cr–Cr", "distance_Å": 5.75, "neighbours": 2, "J_meV": -0.02}, {"pair": "Cr–Cr", "distance_Å": 6.99, "neighbours": 2, "J_meV": 0.08}, {"pair": "Cr–Cr", "distance_Å": 6.99, "neighbours": 2, "J_meV": 0.04}, {"pair": "Cr–Cr", "distance_Å": 7.34, "neighbours": 2, "J_meV": 0.33}, {"pair": "Cr–Cr", "distance_Å": 7.86, "neighbours": 2, "J_meV": 0.03}, {"pair": "Cr–Cr", "distance_Å": 7.86, "neighbours": 4, "J_meV": -0.02}]}, "measured": ["The measured Weiss temperature is −6.6 K, by magnetic susceptibility, on a polycrystal (Nakajima et al., Journal of the Physical Society of Japan, 2006).", "A measured Weiss temperature is the intercept of a fit, and depends on the range that is fitted and on the crystal field as well as on the exchange.", "Measured on Ba3Cr2O8 (R-3m): Curie-Weiss temperature -6.6 K (by magnetic susceptibility, on a polycrystal)."], "structure": {"cell": {"a": 9.949, "b": 5.754, "c": 7.851, "beta": 114.82}, "sites": [["Ba", "2a", 0, 0, 0], ["Ba", "4c", 0.2057, 0.9772, 0.6178], ["Cr", "4c", 0.0931, 0.4771, 0.7795], ["O", "4c", 0.0116, 0.721, 0.2986], ["O", "4c", 0.017, 0.239, 0.3077], ["O", "4c", 0.1705, 0.4456, 0.0142], ["O", "4c", 0.2262, 0.4837, 0.6964]], "relaxed_in": "r²SCAN+U (U = 1 eV on Cr)", "starting_structure": "a measured one from the Crystallography Open Database"}, "ground_state": {"method": "r²SCAN+U", "program": "dft", "energy_above_hull_meV_per_atom": 0, "magnetic_order": "ferromagnetic"}, "notes_on_the_results": {"notes": ["They are fitted to E = −Σ J e·e over pairs of unit vectors, so a positive J favours parallel spins. There are 12 couplings, out to 7.9 Å, which take in those of longer bonds. The fit has no separate term for 2 bonds within that reach. The fit misses the energies by 0.01 meV per spin, where those energies span 5.0 meV per spin.", "All of one atom's couplings add up to: Cr +5.77 meV.", "In the model this order is stable against every small turn, so no spiral, canting or other order lies lower.", "The magnons are from linear spin-wave theory without anisotropy. Their stiffness is the geometric mean of three principal values that run from 20 to 76 meV Å².", "The remaining notes are on the crystal's structure and ground state.", "The crystal's relaxation began in space group R-3m with 13 atoms in the primitive cell, and didn't keep that symmetry.", "In our tests on oxides of tetravalent or pentavalent Cr, so narrow a gap in r²SCAN with a U was typically a quarter of HSE06's. So it may be several times too narrow, though the only one that we could set against measurement was too wide."]}, "run_times": {"this_property": ["r²SCAN+U single point, 20 runs (spin-polarised): from 20 s (13 atoms, 96 k-points) to 2.3 min (26 atoms, 54 k-points) on 16 vCPUs, summing to 18 min.", "r²SCAN+U single point (13 atoms, 96 k-points, spin-polarised): 89 s on 4 vCPUs (AMD EPYC).", "UppASD, classical Heisenberg Monte Carlo temperature scan with the model's ground state and spin waves (2 spins and 22 couplings per cell, supercells of some thousands of spins): 22 s on 16 vCPUs (AMD EPYC).", "Together these used 5.1 vCPU-hours."]}}